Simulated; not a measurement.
{"formula": "MgPdPt2O6", "space_group": "Cmmm", "property": "point defect", "of": {"defect": "Al on Mg's site"}, "method": {"name": "HSE06 supercell at one k-point, with the atoms held where r²SCAN left them after a search in PBEsol, and corrected for its size", "program": "VASP 6.6.1, with our DFT code for the band gap and the permittivities, and pydefect 0.10.1 for the correction"}, "notes": ["Charges from +1 to −1 were calculated, in a supercell of 80 atoms whose images lie 9.5 Å apart. There, at one mean-value k-point, away from Γ, VASP relaxed ten defect structures with PBEsol, and then, with r²SCAN, the best at each charge that the defect held. A relaxation stops, often at its first step in the second functional, once it is predicted to gain under 4 meV more in the first or 8 meV in the second, and that gain is counted. One that runs out of steps may have up to 50 meV left. The size correction (after Kumagai and Oba) uses a static permittivity of 11.5 to 13.6 by axis.", "VASP then ran HSE06 on three of the defect's structures and on the perfect cell, with the atoms held. Those are the states that were stable in r²SCAN or might become so, and the hybrid hasn't tested any other charge. The valence-band top is the perfect cell's highest level, moved by r²SCAN's step from its k-point to the true top, and the gap of 2.2 eV is HSE06's by our DFT code. These values leave out spin–orbit coupling, which hardly changes the ground state's gap.", "Only the nearest neighbours are listed, so longer bonds may be left out."], "caution": "Some of these results are doubtful; see the notes after them.", "values": {"host_band_gap_eV": 2.17, "stable_charges": [1, 0], "further_charges_may_be_stable": true, "transition_levels": [{"charges": "+1/0", "above_valence_band_eV": 1.77, "below_conduction_band_eV": 0.39}]}, "structure": {"cell": {"a": 7.079, "b": 9.92, "c": 3.17}, "sites": [["Mg", "2a", 0, 0, 0], ["Pd", "2b", 0.5, 0, 0], ["Pt", "4f", 0.25, 0.25, 0.5], ["O", "4j", 0, 0.1482, 0.5], ["O", "8p", 0.2125, 0.3723, 0]], "relaxed_in": "r²SCAN", "starting_structure": "a calculated one from the Open Quantum Materials Database"}, "ground_state": {"method": "r²SCAN", "program": "our DFT code", "energy_above_hull_meV_per_atom": 0, "magnetic_order": "none"}, "notes_on_the_results": {"notes": ["As the Fermi level rises through the gap, the defect's charge goes from +1 to 0. (+1/0) lies 1.77 eV above the valence-band top and 0.39 eV below the conduction-band bottom. No negative state was found to be stable in the gap (but no starting structure put a second electron into the first one's distortion).", "Counting from the valence-band top, the study from r²SCAN's energies, in the same gap, has (+1/0) at 1.88 eV. That study's energy at a charge of 0 isn't plain r²SCAN's, whose self-interaction tends to spread a carrier. The trapped electron's energy is taken from its orbital, as calculated in the same structure without that carrier. Not all of that study's levels are settled.", "At a charge of +1, it has 8 O at 2.02 to 2.39 Å, where Mg had 8 O at 2.16 to 2.40 Å. At a charge of 0, with one unpaired electron and 62% of the atoms' spin on one Pt, it has 7 O at 1.97 to 2.59 Å, where Mg had 8 O at 2.16 to 2.40 Å (of which 1 O is now 2.61 Å away).", "At a charge of −1 the extra electrons spread widely from each of the search's usual starting structures that settled in PBEsol, whose conduction band lies too low. So four distorted starting structures were relaxed again at a k-point where that band lies 0.08 eV higher. None gave a settled structure with those electrons localised in the gap. A DX centre isn't ruled out.", "The remaining notes are on the crystal's structure and ground state.", "In our tests on compounds of Rh, Ir, Pd, Pt or Au with oxygen or a halogen, so narrow a gap in r²SCAN was typically 45 to 65% narrower than HSE06's, which may itself be too wide."], "on_the_method": {"known_error": "Twenty donors' levels were 0.13 eV from measured ones on average, but the eight deeper than 0.1 eV were 0.3 off and the worst 1.2."}}, "run_times": {"this_property": ["Our DFT code, r²SCAN single point (10 atoms, 105 k-points): 7 s on 4 vCPUs (AMD EPYC).", "Our DFT code, HSE06 single point with band energies (10 atoms, 150 k-points, bands at 5 k-points): 94 s on 16 vCPUs (AMD EPYC).", "Our DFT code, r²SCAN single point with band energies (10 atoms, 150 k-points, bands at 4 k-points): 8 s on 4 vCPUs (AMD EPYC).", "Our DFT code, r²SCAN DFPT Γ-point phonons, permittivity and Born charges with their ground state (10 atoms, 240 k-points, further k-points of its own for the field's response): 43 s on 16 vCPUs (AMD EPYC).", "pydefect, finite-size charge corrections, 14 runs: 2 to 3 s each on 4 vCPUs, summing to 30 s.", "Its runs, timed or not, include those on the perfect crystal, and the semilocal search for the defect's structures."]}}